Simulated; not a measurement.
{"formula": "AgCuAl2S4", "space_group": "I-42m", "property": "electric field gradients and quadrupole couplings", "method": {"name": "r²SCAN", "program": "dft", "known_error": "In our tests on 74 crystals, 83 quadrupole couplings of various elements lay typically 10% from the measured ones, and within 25% four times in five, though small ones can be far off."}, "notes": ["The gradients are for atoms at rest. Vzz is the tensor's principal value of largest size. A coupling is the size of eQVzz/h, for the isotope's tabulated quadrupole moment Q (Stone, IAEA, INDC(NDS)-0833, 2021).", "The remaining notes are on the crystal's structure and ground state.", "r²SCAN puts Cu's and Ag's filled d levels too high, so such a compound's gap is typically 0.6 to 1.1 eV too narrow, and can close."], "structure": {"cell": {"a": 5.307, "c": 11.192}, "sites": [["Ag", "2a", 0, 0, 0], ["Cu", "2b", 0, 0, 0.5], ["Al", "4d", 0, 0.5, 0.25], ["S", "8i", 0.2329, 0.2329, 0.3651]], "relaxed_in": "r²SCAN", "starting_structure": "a calculated one from the Alexandria database"}, "values": {"sites": {"Ag": {"Vzz_1e21_V_per_m2": -3.99, "asymmetry": 0.0}, "Cu": {"Vzz_1e21_V_per_m2": -3.05, "asymmetry": 0.0, "Vzz_axis": "along c", "isotope": "63Cu", "quadrupole_coupling_size_MHz": 16.2, "highest_NQR_line_MHz": 8.1}, "Al": {"Vzz_1e21_V_per_m2": 0.9, "asymmetry": 0.0, "isotope": "27Al", "quadrupole_coupling_size_MHz": 3.17, "highest_NQR_line_MHz": 0.952}, "S": {"Vzz_1e21_V_per_m2": -6.04, "asymmetry": 0.71, "isotope": "33S", "quadrupole_coupling_size_MHz": 10.1, "highest_NQR_line_MHz": 5.48}}}, "ground_state": {"method": "r²SCAN", "program": "dft", "energy_above_hull_meV_per_atom": 39, "magnetic_order": "none"}, "notes_on_the_results": {"notes": ["By Löwdin's projections, Cu's d orbitals hold 9.83 electrons, and dxy + dx²−y² − (dxz + dyz)/2 − dz² is +0.01, with z along the axis of Vzz. These counts move charge from anions to cations, so they compare only between sites with like neighbours, and to about 0.03 electron. A positive imbalance makes Vzz more positive, but uneven p orbitals, which aren't counted, often outweigh it."]}, "run_times": {"this_property": ["r²SCAN single point with electric field gradients (8 atoms, 245 k-points): 8 s on 4 vCPUs (AMD EPYC).", "r²SCAN single point (8 atoms, 245 k-points): 5 s on 4 vCPUs (AMD EPYC).", "Together these used 52 vCPU-seconds."]}}